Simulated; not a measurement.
{"formula": "Tl4PaU3O12", "space_group": "Im-3m", "property": "relaxed structure and formation energy", "method": {"name": "r²SCAN+U (U = 1 eV on uranium)", "program": "dft", "known_error": "On oxides and halides of Ce and uranium in our tests, it missed measured formation enthalpies by 0.04 eV per atom on average."}, "notes": ["A learned potential took the relaxation's first steps, and DFT finished it. No distortion of lower symmetry was looked for, except any that an order of spins or orbitals brings, so the crystal may be unstable against one.", "The values with spin–orbit coupling rest on a further run, with no atom moved and the spins started along c. All the others leave it out.", "The hull is built from a list of measured and predicted phases of these elements, in the same method. Most of those were relaxed by a learned potential and then loosely by DFT, which in a few left the potential's cell as it was.", "The energies of the metals with a U, and of O₂, F₂ and Cl₂, each have a shift that is fitted to measured formation enthalpies.", "A label such as O1 counts that element's sites, in the structure's order.", "Our list of phases has no other structure of this formula, so none was compared.", "Few compounds of Pa have been made, so a missing competing phase is likelier than usual.", "The moments on uranium are the spins alone, without the orbital moment, which opposes the spin and is usually as large or larger. The real moments on uranium, and their order, may be quite different, or they may vanish.", "Protactinium and uranium have no stable isotopes, so this crystal is radioactive.", "The formation energy isn't corrected for spin–orbit coupling.", "In our tests on UO₂, CeO₂ and CeF₃, the gap in r²SCAN+U was about 1 to 3 eV too narrow (against the measured gaps in Chen and Kaltsoyannis, J. Phys. Chem. C 126, 11426, 2022; Lukens et al., Chemical Science, 2023; and Itoh et al., Journal of Luminescence, 2009).", "With spin–orbit coupling a gap in r²SCAN+U is usually too narrow, so it needn't be nearer the real one than the gap without.", "r²SCAN+U can choose the wrong magnetic order, or give one to a crystal that really has none."], "caution": "Some of these results are doubtful; see the notes after them.", "values": {"formation_energy_eV_per_atom": -2.818, "energy_above_hull_meV_per_atom": 0, "band_gap_eV": 2.4, "density_g_per_cm3": 9.9, "volume_Å3_per_atom": 16.4, "magnetic_order": "antiferromagnetic", "kind_of_order_is_decided_in_this_method": true, "net_moment_μB_per_formula_unit": 0.0, "band_gap_with_spin_orbit_eV": 1.91, "dimensions_of_bonding": 3, "is_polar": false, "nearest_neighbours_Å": {"U–O": 2.16, "Pa–O": 2.18, "Tl–O": 3.07}, "neighbours": {"Tl": "12 O at 3.07 Å [TlO₁₂ cuboctahedron]", "Pa": "6 O at 2.18 Å [PaO₆ octahedron]", "U": "6 O (2 at 2.16 and 4 at 2.17 Å) [UO₆ octahedron]", "O1": "2 U at 2.17 Å (180° apart) and 4 Tl at 3.07 Å", "O2": "1 U at 2.16 Å, 1 Pa at 2.18 Å and 4 Tl at 3.07 Å"}, "shortest_distances_of_other_pairs_Å": {"Tl–Pa": 3.76, "Tl–U": 3.76}, "lowest_mixture_of_other_formulas": [{"formula": "TlUO3", "space_group": "Pm-3m", "share_of_atoms": 0.75, "formation_energy_eV_per_atom": -2.745, "structure_is_from": "the Materials Project"}, {"formula": "TlPaO3", "space_group": "Pm-3m", "share_of_atoms": 0.25, "formation_energy_eV_per_atom": -3.037, "structure_is_from": "the Materials Project"}], "energy_above_that_mixture_meV_per_atom": 0}, "structure": {"cell": {"a": 8.689}, "sites": [["Tl", "8c", 0.25, 0.25, 0.25], ["Pa", "2a", 0, 0, 0], ["U", "6b", 0, 0.5, 0.5], ["O", "12d", 0.25, 0, 0.5], ["O", "12e", 0.2514, 0, 0]], "relaxed_in": "r²SCAN+U (U = 1 eV on uranium)", "before_relaxation": {"source": "a calculated one from the Alexandria database", "space_group": "Im-3m", "cell": {"a": 8.737}, "sites": [["Tl", "8c", 0.25, 0.25, 0.25], ["Pa", "2a", 0, 0, 0], ["U", "6b", 0, 0.5, 0.5], ["O", "12d", 0.25, 0, 0.5], ["O", "12e", 0.2516, 0, 0]]}}, "notes_on_the_results": {"notes": ["Through its 12 O, Tl shares faces with 6 Tl, 2 Pa and 6 U, and corners with 12 Tl. Through its 6 O, Pa shares faces with 8 Tl, and corners with 6 U. Through its 6 O, U shares faces with 8 Tl, and corners with 2 Pa and 4 U (U–O–U 180°).", "The formation energy is relative to hcp Tl, tetragonal Pa, uranium's fitted energy and O₂'s fitted energy.", "Occupations of the f shells' natural orbitals, out of 1 for each spin, with U = 1 eV on uranium: U, majority 0.99, 0.23, 0.22 × 2, 0.08 × 3 and minority 0.17, 0.16 × 2, 0.08 × 3, 0.01. These 5f orbitals are found without spin–orbit coupling, which would mix them, so the real states are combinations of them.", "The electrons with a U may settle in several states, and this is the lowest that a search found in this cell.", "Whether the band gap is direct is left open, since the calculated cell, of 40 atoms, is nearly 8 copies of a smaller one, whose bands it folds together.", "Its band edges weren't searched for again with spin–orbit coupling, so its gap with that may be too wide."]}, "run_times": {"relaxation_and_ground_state": ["The learned potential PET-OMat, first guess at the structure, which DFT may not use (20 atoms): 8 s on 4 vCPUs (AMD EPYC).", "r²SCAN+U single point, 12 runs: from 21 s (20 atoms, 3×3×3 k-mesh, light settings) to 2.0 min (40 atoms, 16 k-points, spin-polarised, light settings) on 4 vCPUs (Intel Xeon), summing to 13 min.", "r²SCAN+U single point (40 atoms, 54 k-points, spin-polarised): 56 s on 16 vCPUs (Intel Xeon).", "r²SCAN+U search for the lowest filling of the orbitals, 2 runs (spin-polarised, light settings): 32 s (40 atoms, 4 k-points) and 2.2 min (20 atoms, 2×2×2 k-mesh) on 4 vCPUs (Intel Xeon).", "r²SCAN+U relaxation (20 atoms, 3×3×3 k-mesh, spin-polarised, 5 steps): 99 s on 4 vCPUs (Intel Xeon).", "r²SCAN+U single point with band energies, 3 runs (40 atoms, spin-polarised): from 19 s (3×3×3 k-mesh, bands at 7 k-points) to 56 s (54 k-points, bands at 26 k-points) on 16 vCPUs (AMD EPYC), summing to 1.8 min.", "r²SCAN+U+SOC single point with band energies (40 atoms, 3×3×3 k-mesh, bands at 7 k-points): 5.7 min on 16 vCPUs (AMD EPYC).", "Together these used 3.4 vCPU-hours."]}}